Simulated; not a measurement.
{"formula": "Na3Ac2PuSe6", "space_group": "C2/m", "property": "orbital make-up of the electronic states", "method": {"name": "r²SCAN+rVV10, with Löwdin's projections of the states", "program": "our DFT code", "known_error": "In our tests on 61 crystals, our DFT code and VASP agreed within 0.05 eV on a centre and 1 point on a share nine times in ten, but another choice of orbitals often changes a share by 10 to 60% of itself, and typically moves a centre by 0.1 eV, or by 0.3 for an early metal's d and 0.7 for a metal's p."}, "notes": ["Our DFT code projects the states on free atoms' orbitals, made orthogonal by Löwdin's method, and our own script averages over energy, so counts and shares are approximate.", "A shell's centre is the mean energy of the middle 80% of its filled states, over all its element's atoms, and its marks are the means around their 10% and 90% points. Its count includes its share of the bonds, so a formally empty shell has one too.", "In reality the 5f states of Pu are much changed by spin–orbit coupling and by correlation, which are left out, so their figures are only a rough guide.", "The shares of the highest filled and the lowest empty state are means over any states that are degenerate with them. Those within 0.3 eV can differ, since a flatter band nearby can outweigh that state.", "The rest of the states lies in shells that aren't named, such as most elements' outer s, or in no orbital, as between the atoms. Most metals' empty p shells aren't projected on, so their neighbours' counts and shares take in part of that weight.", "The d shells of Ac and Pu are wide enough to take in part of the neighbours' states, so their weight in the filled states can be too high.", "The f shell of Ac is empty in the free atom, so its count is mixed in from other states, and its weight in the filled states depends much on the projection.", "These states are calculated without spin–orbit coupling, which would split Se 4p.", "The remaining notes are on the crystal's structure and ground state.", "A partly filled 5f shell has several states in r²SCAN, and a calculation can end in one that is up to 0.1 eV per atom above the lowest, with another gap and another ranking of the magnetic orders.", "r²SCAN puts the filled 5f levels of plutonium too high and the empty ones too low, so the real gap may be much wider than r²SCAN's.", "With spin–orbit coupling a gap in r²SCAN+rVV10 is usually too narrow, so it needn't be nearer the real one than the gap without.", "r²SCAN+rVV10 can choose the wrong magnetic order, or give one to a crystal that really has none."], "caution": "The crystal's structure or ground state is in some doubt; see the notes after the results.", "values": {"filled_shells": {"Ac 6d": {"electrons_per_atom": 1.8, "centre_eV": null, "lower_mark_eV": null, "upper_mark_eV": -1.7}, "Ac 5f": {"electrons_per_atom": 0.5, "centre_eV": -2.57, "lower_mark_eV": -9.8, "upper_mark_eV": -1.2}, "Pu 6d": {"electrons_per_atom": 2.0, "centre_eV": null, "lower_mark_eV": null, "upper_mark_eV": -1.8}, "Pu 5f": {"electrons_per_atom": 5.3, "centre_eV": -0.59, "lower_mark_eV": -1.8, "upper_mark_eV": 0.0}, "Se 4p": {"electrons_per_atom": 4.7, "centre_eV": -2.15, "lower_mark_eV": -3.2, "upper_mark_eV": -1.3}}, "shares_within_0.3_eV_of_the_valence_band_top_percent": {"Pu 5f": 90, "Se 4p": 7, "Ac 6d": 1, "Ac 5f": 1, "the rest": 1}, "shares_within_0.3_eV_of_the_conduction_band_bottom_percent": {"Pu 5f": 88, "Se 4p": 7, "Ac 6d": 2, "Ac 5f": 1, "the rest": 1}, "shares_of_the_highest_filled_state_percent": {"Pu 5f": 93, "Se 4p": 6, "the rest": 1}, "shares_of_the_lowest_empty_state_percent": {"Pu 5f": 91, "Ac 6d": 4, "Se 4p": 3, "the rest": 2}, "other_spins_edge_below_the_valence_band_top_eV": 1.02, "other_spins_edge_above_the_conduction_band_bottom_eV": 0.81, "top_and_bottom_have_opposite_spins": false}, "structure": {"cell": {"a": 7.641, "b": 13.195, "c": 7.317, "beta": 110.32}, "sites": [["Na", "2a", 0, 0, 0], ["Na", "4g", 0, 0.3345, 0], ["Ac", "4h", 0, 0.1668, 0.5], ["Pu", "2d", 0, 0.5, 0.5], ["Se", "4i", 0.261, 0, 0.7425], ["Se", "8j", 0.2418, 0.3403, 0.7458]], "relaxed_in": "r²SCAN+rVV10", "starting_structure": "a calculated one from the Alexandria database"}, "ground_state": {"method": "r²SCAN+rVV10", "program": "our DFT code", "energy_above_hull_meV_per_atom": 7, "magnetic_order": "ferromagnetic", "kind_of_order_is_decided_in_this_method": false}, "repeats": [{"of": "the analysis of the shells", "report": ["Where the record gives no value, any figure that this repeat has for it isn't a value either.", "Our own script projected VASP's r²SCAN+rVV10 states of our DFT code's structure on free atoms' orbitals, made orthogonal by Löwdin's method, so counts and shares are approximate.", "Filled states per atom, of the shells that this analysis covers, with their centre, and in brackets their mean energies around the 10% and the 90% mark: Ac 6d, 1.8 electrons at −3.79 eV (−12.31 to −1.80); Ac 5f, 0.4 electrons at −2.25 eV (−7.89 to −1.28); Pu 6d, 2.0 electrons at −4.22 eV (−12.57 to −1.95); Pu 5f, 5.3 electrons at −0.59 eV (−1.88 to −0.03); Se 4p, 4.7 electrons at −2.29 eV (−3.38 to −1.45).", "Energies are from the valence-band top, and states are counted down to −12 eV, or −17 for Ac 6d, Pu 6d and Se 4p. A shell may have gaps between its marks, and a little weight in a distant band can pull either one far out. The d shells of Ac and Pu are wide enough to take in part of their neighbours' states, so their counts can be too high. The f shell of Ac is empty in the free atom, so what is counted in it is mixed in from other states, and depends much on the projection.", "In reality the 5f states of Pu are much changed by spin–orbit coupling and by correlation, which are left out, so their figures are only a rough guide."]}, {"of": "the analysis of the band edges", "report": ["Where the record gives no value, any figure that this repeat has for it isn't a value either.", "Our own script projected VASP's r²SCAN+rVV10 states of our DFT code's structure on free atoms' orbitals, made orthogonal by Löwdin's method, so counts and shares are approximate.", "States within 0.3 eV of the valence-band top: 91% Pu 5f, 7% Se 4p and 1% Ac 6d. The highest filled state itself is 93% Pu 5f and 6% Se 4p.", "States within 0.3 eV of the conduction-band bottom: 89% Pu 5f, 6% Se 4p, 3% Ac 6d and 1% Ac 5f. The lowest empty state itself is 90% Pu 5f, 5% Ac 6d and 3% Se 4p.", "The analysis covers only Ac 6d, Ac 5f, Pu 6d, Pu 5f and Se 4p, so any other shell, such as the s of Na, Ac and Pu, counts among the other orbitals, however large its part.", "The other spin's edge lies 1.15 eV below the top and 0.70 eV above the bottom. The top and the bottom have the same spin.", "In reality the 5f states of Pu are much changed by spin–orbit coupling and by correlation, which are left out, so their figures are only a rough guide."]}], "notes_on_the_results": {"notes": ["Part of Ac 6d lies far down, among the s bands, which pull its lower mark down to −12.2 eV, and can pull its centre too, which comes out at −3.70 eV, so neither is given as a value.", "Part of Pu 6d lies far down, among the s bands, which pull its lower mark down to −12.4 eV, and can pull its centre too, which comes out at −4.14 eV, so neither is given as a value.", "Energies are from the valence-band top, and states are counted down to −12 eV, or −17 for Ac 6d, Pu 6d and Se 4p. A shell may have gaps between its marks, so its centre is a mean and needn't be a level. Weight in a distant band can pull a mark far out, and the centre too.", "The remaining notes are on the crystal's structure and ground state.", "The ground state's moments on plutonium are the spins alone, without the orbital moments that spin–orbit coupling brings. The real moments on plutonium, and their order, may be quite different, or they may vanish.", "The magnetic order is undecided, since the lowest states are too close to rank with confidence."]}, "run_times": {"this_property": ["Our DFT code, r²SCAN+rVV10 single point with density of states (12 atoms, 5×5×5 k-mesh, 648-point k-mesh for the density of states, spin-polarised): 4.1 min on 16 vCPUs (Intel Xeon)."]}}